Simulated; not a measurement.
{"formula": "K2AuBi", "space_group": "Cmcm", "property": "surface energy and band edges", "of": {"face": "(0 1 1)", "termination": "2 K, with Bi at 0.21 Å beneath it as cut"}, "method": {"name": "r²SCAN+rVV10 on a slab", "program": "dft"}, "notes": ["The slab is bare and stoichiometric. A learned potential (PET-OMat) chose its cut and starting positions, from which r²SCAN+rVV10 relaxed it.", "The values leave out spin–orbit coupling.", "The remaining notes are on the crystal's structure and ground state.", "With spin–orbit coupling a gap in r²SCAN+rVV10 is usually too narrow, so it needn't be nearer the real one than the gap without."], "caution": "Some of these results are doubtful; see the notes after them.", "structure": {"cell": {"a": 10.576, "b": 7.872, "c": 6.583}, "sites": [["K", "8g", 0.1702, 0.3214, 0.25], ["Au", "4a", 0, 0, 0], ["Bi", "4c", 0, 0.721, 0.25]], "relaxed_in": "r²SCAN+rVV10", "starting_structure": "a calculated one from the Materials Project", "slab": {"atoms": 40, "thickness_A": 12.6, "surface_cell": {"a": 10.26, "b": 10.58, "gamma": 90.0}}}, "values": {"surface_energy_J_per_m2": null, "ionisation_energy_eV": null, "electron_affinity_eV": null}, "ground_state": {"method": "r²SCAN+rVV10", "program": "dft", "energy_above_hull_meV_per_atom": 0, "magnetic_order": "none"}, "notes_on_the_results": {"notes": ["More than 3.5 Å below the face, neighbouring atoms move 0.5 Å against each other as the slab relaxes, so it may no longer be a piece of this crystal. So its figures are unreliable, and none is given as a value.", "The cut breaks 11.1 K–Bi (3.62 to 3.77 Å) and 1.8 Au–Bi (2.74 Å) bonds per nm², besides 11.1 K–K (3.87 to 4.33 Å), 7.4 K–Au (3.51 to 4.10 Å) and 1.8 Au–Au (3.29 Å) contacts, for the two new faces together.", "The remaining notes are on the crystal's structure and ground state.", "Spin–orbit coupling narrows the gap in r²SCAN+rVV10 little, if at all. In our tests on such compounds of Pb, Bi or Po, that gap was typically 20 to 30% narrower than HSE06's, which may itself be too wide."], "on_the_method": {"known_error": "None applies, since it gives no value."}}, "run_times": {"this_property": ["The learned potential PET-OMat, first guess at the structure, which DFT may not use (8 atoms): 9 s on 4 vCPUs (AMD EPYC).", "The learned potential PET-OMat, screening and relaxations of candidate slabs, 3 runs (at most 128 atoms): from 41 s (1 face) to 5.5 min (14 faces) on 16 vCPUs (AMD EPYC), summing to 7.1 min.", "r²SCAN+rVV10 relaxation in a fixed cell, 5 runs (cell with vacuum): from 16 s (24 atoms, 9 k-points, 4 steps) to 89 s (40 atoms, 4 k-points, 8 steps) on 16 vCPUs (Intel Xeon), summing to 3.1 min.", "r²SCAN+rVV10 single point, 6 runs: from 17 s (24 atoms, 20 k-points, cell with vacuum) to 45 s (32 atoms, 16 k-points, cell with vacuum) on 16 vCPUs (Intel Xeon), summing to 3.4 min.", "r²SCAN+rVV10 single point, 4 runs: from 15 s (8 atoms, 4×4×4 k-mesh) to 36 s (24 atoms, 4 k-points, cell with vacuum) on 4 vCPUs (Intel Xeon), summing to 1.8 min.", "r²SCAN+rVV10 single point with band energies, 2 runs (32 atoms, bands at 16 k-points, cell with vacuum): 64 s (20 k-points) and 74 s (16 k-points) on 16 vCPUs (Intel Xeon).", "r²SCAN+rVV10 single point with band energies, 2 runs (8 atoms, bands at 1 k-point): 13 s (32 k-points) and 14 s (64 k-points) on 4 vCPUs (Intel Xeon).", "HSE06 single point with band energies (8 atoms, 64 k-points, bands at 2 k-points): 27 s on 16 vCPUs (AMD EPYC).", "HSE06 single point, 2 runs (24 atoms, cell with vacuum): 35 s (9 k-points) and 43 s (4 k-points) on 16 vCPUs.", "Together these used 4.9 vCPU-hours.", "These runs were for 3 cuts of its faces together."]}}